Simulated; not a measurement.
{"subject": "Diffusion of one W adatom on Al(111) with Ta in a quarter of its top layer", "series": ["Adatoms on Al(111) with Ta in a quarter of its top layer, in which the adatom changes", "W adatoms on Al(111), with a solute in a quarter of its top layer, in which the solute changes"], "substrate": "The cell has Al₆₀Ta₄ and one adatom, in 11.28 × 11.28 Å at 60°, and is 22.4 Å high. It was cut from the fcc crystal (a = 3.990 Å in r²SCAN+rVV10), with close-packed rows along x, and its lowest 32 atoms are held. The added element's arrangement is a chosen model, p(2×2), and wasn't compared with others, such as mixed, clustered or misfitted ones. The clean slab was relaxed in each semilocal method, also from one random shake, which found nothing lower by over 0.02 eV. No other reconstruction was tried, whatever the real face does.", "method": {"r²SCAN+rVV10": "Plane-wave PAW in the DFT code, with a cutoff of 450 eV (the middle of a smooth one), 3 × 3 k-points centred on Γ, Gaussian smearing of 0.15 eV extrapolated to zero, and a dipole correction. Spin is collinear, with a free moment. Each site and saddle is converged to 0.03 eV/Å on DFT's own forces, and each saddle's DFT curvature along its path is negative or nearly zero, unless a doubt says otherwise. Forces had an SCF tolerance of 1e-6 eV an atom, which is looser than the default. Each energy had the default, and the program's search for lower electronic states.", "PBEsol": "Converged in the same way at its own lattice constant (+0.6%), with a cutoff of 420 eV. Its points began at r²SCAN+rVV10's, and it had no search of its own for other sites or paths.", "RPBE": "Converged in the same way at its own lattice constant (+1.9%), with a cutoff of 420 eV. Its points began at r²SCAN+rVV10's, and it had no search of its own for other sites or paths.", "search": "The learned potential PET-MAD-S v1.6.0 and then PET-OMAD-S v1.0.0, corrected to this case's 25 r²SCAN+rVV10 points, proposed the structures. From 9 unlike places it found 1 site and traced 4 paths between sites, and 3 exchanges with one surface atom, of which DFT followed the lowest if it came within about 0.6 eV of the hops. Every energy here is DFT's, but which sites a saddle joins, and the stability of each point in other directions, rest on that corrected potential.", "left_out": "The energies have no zero-point or thermal part, and no spin–orbit coupling. The cell is neutral, and the surface has no defects but those named."}, "known_errors": ["No measurement on a strained, capped, alloyed or partly covered metal was compared. Against 87 measured barriers on flat faces, mostly of metals, r²SCAN+rVV10's median error is 26% (0.08 eV), more often too high than too low, which misses our mark of 20%. Between cases that share an adatom or a substrate and differ by over 0.1 eV, it has the right order in 169 of 186 pairs, with a mean error of 47% of the mean difference. The measurements have errors too, and those of different laboratories sometimes differ severalfold. On the 67 that all three have, the median errors are 25% in r²SCAN+rVV10, 26% in PBEsol and 19% in RPBE.", "Against 26 measured adsorption energies of metal atoms, nearly all on metals, r²SCAN+rVV10's median error is 26% (0.53 eV; always guessing the measured median gives 15%), and it binds too strongly in 21. That misses our mark of 10%.", "A harder search from other starts, begun on another potential, was made for 24 random cases of this sort. It changed none of 31 barriers by over 0.03 eV, and 2 more had a value in only one of the searches. Rearranged structures are only met by chance, and it met one over 0.1 eV below the usual search's lowest in 1 of those cases. In one its lowest site was 1.6 eV (20%) higher.", "In 15 random cases on flat metals, two more layers with a finer k-mesh and more vacuum changed barriers by a mean of 0.01 eV (2% of their mean size) and at most 0.03 eV, and adsorption energies by a mean of 0.04 eV (1% or less of their mean size) and at most 0.14 eV. In 1 case the larger cell gave no barrier. In one more the two cells' lowest sites were unlike structures, 2.8 eV apart.", "In 11 random cases on flat metals, a wider cell changed barriers by a mean of 0.01 eV (3% of their mean size) and at most 0.07 eV, and adsorption energies by a mean of 0.04 eV (1% of their mean size) and at most 0.11 eV. In one more the two cells' lowest sites were unlike structures, 1.1 eV apart."], "meanings": "An adsorption energy is from the clean slab and the free atom, and is negative where the atom binds. A barrier for hopping is the highest saddle on the lowest route that was found from the adatom's lowest site to a copy of it, less that site's energy. A structure counts as rearranged, and not as a site, if an atom of the slab has left its place, or if the adatom lies over 2 Å below where it would touch the slab from above (by covalent radii). In an exchange the adatom takes a surface atom's place, and that atom becomes the adatom. Its barrier also counts from the lowest site.", "doubts": ["Some of these results are doubtful; see the notes after them."], "energies_eV": {"barrier for hopping, in the easiest direction": {"r²SCAN+rVV10": 0.9, "PBEsol": 0.936, "RPBE": 0.943}, "barrier for exchange with a surface atom": {"r²SCAN+rVV10": 1.041, "PBEsol": 1.133, "RPBE": 1.067}, "adsorption energy": {"r²SCAN+rVV10": -4.054, "PBEsol": -5.152, "RPBE": -4.047}, "energy after an exchange, from the adatom's lowest site": {"r²SCAN+rVV10": -2.748}, "adsorption energy in the rearranged structure": {"r²SCAN+rVV10": -6.803}}, "agreement_between_methods": ["The barrier for hopping spans 0.043 eV among these 3 methods, or 5% of their mean size.", "The adsorption energy spans 1.105 eV among these 3 methods, or 25% of their mean size.", "Of the easiest hop and exchange, the easiest hop is lower in r²SCAN+rVV10, PBEsol and RPBE.", "They agree on the sign of each energy that more than one of them gives."], "rates_per_second": {"about": "At 25, 100, 250 and 400 °C, for crossing one copy of that saddle from the site that its barrier counts from, by transition-state theory with no tunnelling or recrossing. Every method takes r²SCAN+rVV10's prefactors, which treat the adatom alone, on a held slab, as a quantum harmonic oscillator. The prefactors haven't been checked against measurements, and an error of 0.1 eV in a barrier changes a rate 49-fold at 25 °C and 5.6-fold at 400 °C.", "hopping, in the easiest direction": {"prefactor": "3.0e12, 3.0e12, 2.9e12, 2.9e12 (from vibrations of 2.3, 3.4 and 5.0 THz at the site, and 2.7 and 4.9 THz across the saddle)", "r²SCAN+rVV10": "1.8e-3, 2.1e0, 6.3e3, 5.4e5", "PBEsol": "4.5e-4, 6.7e-1, 2.8e3, 2.9e5", "RPBE": "3.4e-4, 5.4e-1, 2.4e3, 2.6e5", "fastest_over_slowest": "5.3, 3.8, 2.6, 2.1"}, "exchange with a surface atom": {"prefactor": "3.0e12, 3.0e12, 2.9e12, 2.9e12 (assumed to be that for hopping in the easiest direction, so these rates may be tenfold off or more)", "r²SCAN+rVV10": "7.5e-6, 2.6e-2, 2.8e2, 4.7e4", "PBEsol": "2.1e-7, 1.5e-3, 3.6e1, 9.7e3", "RPBE": "2.7e-6, 1.1e-2, 1.5e2, 3.0e4", "fastest_over_slowest": "36, 17, 7.7, 4.9"}}, "routes_in_r²SCAN+rVV10": {"barrier for hopping, in the easiest direction": "Routes of this height span the whole plane. On the corrected potential one of them has 4 moves, of 1.3, 1.2, 3.2 and 1.2 Å, and advances by (5.6, 0.0) Å.", "barrier for exchange with a surface atom": "On the corrected potential the Al atom that is pushed out ends 2.8 Å from where the adatom was."}, "sites_and_saddles_in_r²SCAN+rVV10": {"lowest site": {"place": "0.2 Å from a bridge", "nearest_neighbours_A": "1 Ta at 2.39", "height_over_the_clean_slab's_outermost_atom_A": 1.65, "most_displaced_atom_of_the_slab": "Al, by 0.34 Å", "adatom's_Bader_charge_e": -1.87, "adatom's_Hirshfeld_moment_muB": 0.0, "change_in_the_work_function_eV": -0.33, "atoms_around_the_adatom_A": "W 0.00 0.00 0.00; Ta -0.70 -1.19 -1.95; Al 0.91 1.56 -1.68; Al 2.13 -0.97 -1.36; Al -1.90 1.36 -1.35; Al 0.80 -3.56 -1.67; Al -3.49 -1.10 -1.67; Al -0.53 0.56 -4.11"}, "saddle of the hop": {"energy_over_the_lowest_site_eV": 0.9, "nearest_neighbours_A": "1 Al at 2.35, 1 Al at 2.80, 1 Ta at 2.80, 1 Al at 2.87, 1 Al at 2.88, 1 Al at 2.99, 1 Ta at 3.06", "height_over_the_clean_slab's_outermost_atom_A": 1.19, "most_displaced_atom_of_the_slab": "Al, by 1.11 Å, with its neighbours 1 W at 2.35, 1 Al at 2.41, 1 Al at 2.46, 1 Al at 2.47, 1 Al at 2.76, 1 Ta at 2.77, 1 Ta at 2.80 Å", "adatom's_Hirshfeld_moment_muB": 1.14, "cell's_moment_muB": 1.14, "change_in_the_work_function_eV": 0.02, "adatom's_rough_share_of_the_motion_along_the_path": 0.62, "atoms_around_the_adatom_A": "W 0.00 0.00 0.00; Al 0.59 -0.17 -2.27; Al -2.66 0.14 -0.85; Ta -1.17 -2.14 -1.37; Al 1.56 -2.30 -0.72; Al -1.31 2.40 -0.91; Al 2.89 0.00 -0.75; Ta 1.42 2.32 -1.39; Al -1.22 -0.86 -3.80; Al 0.24 1.72 -3.80"}, "saddle of the exchange": {"energy_over_the_lowest_site_eV": 1.041, "nearest_neighbours_A": "1 Ta at 2.45", "height_over_the_clean_slab's_outermost_atom_A": 1.38, "most_displaced_atom_of_the_slab": "Al, by 2.13 Å, with its neighbours 1 W at 2.54, 1 Ta at 2.59 Å", "adatom's_Bader_charge_e": -1.47, "adatom's_Hirshfeld_moment_muB": 1.53, "cell's_moment_muB": 1.51, "change_in_the_work_function_eV": -0.03, "adatom's_rough_share_of_the_motion_along_the_path": 0.51, "atoms_around_the_adatom_A": "W 0.00 0.00 0.00; Ta 0.88 1.53 -1.70; Al -1.24 -2.20 0.27; Al -1.93 1.37 -1.27; Al 2.16 -0.99 -1.27; Al -3.23 -1.06 -1.36; Al 0.74 -3.37 -1.33; Al -0.56 0.54 -3.81"}, "end of the exchange": {"energy_over_the_lowest_site_eV": -2.748, "nearest_neighbours_A": "1 Al at 2.56, 1 Al at 2.64, 1 Al at 2.68, 1 Al at 2.70, 1 Al at 2.75, 1 Al at 2.77, 2 Al at 2.80, 1 Ta at 2.82, 1 Ta at 2.83", "height_over_the_clean_slab's_outermost_atom_A": -0.34, "most_displaced_atom_of_the_slab": "Al, by 2.27 Å, with its neighbours 1 W at 2.56, 1 Ta at 2.71 Å", "place": "in the place of the atom that it pushed out", "adatom's_Hirshfeld_moment_muB": 0.0, "change_in_the_work_function_eV": 0.04, "atoms_around_the_adatom_A": "W 0.00 0.00 0.00; Al -0.30 -1.21 2.23; Al 1.40 -0.82 -2.09; Al -0.03 1.64 -2.12; Al -1.45 -0.79 -2.13; Al 2.73 -0.04 0.36; Al -1.41 2.36 0.34; Al -2.78 0.04 0.29; Al 1.42 -2.40 0.26; Ta -1.42 -2.44 0.08; Ta 1.41 2.46 0.04; Al 2.82 1.62 -2.11; Al -0.01 -3.28 -2.11; Al -2.84 1.64 -2.13"}, "rearranged structure": {"energy_over_the_lowest_site_eV": -2.748, "nearest_neighbours_A": "1 Al at 2.56, 1 Al at 2.64, 1 Al at 2.68, 1 Al at 2.70, 1 Al at 2.75, 1 Al at 2.77, 2 Al at 2.80, 1 Ta at 2.82, 1 Ta at 2.83", "height_over_the_clean_slab's_outermost_atom_A": -0.34, "most_displaced_atom_of_the_slab": "Al, by 3.38 Å, with its neighbours 1 W at 2.56, 1 Ta at 2.71 Å", "adatom's_Hirshfeld_moment_muB": 0.0, "change_in_the_work_function_eV": 0.04, "atoms_around_the_adatom_A": "W 0.00 0.00 0.00; Al -1.20 0.34 2.23; Al -0.01 1.62 -2.09; Al 1.40 -0.84 -2.12; Al -1.41 -0.86 -2.13; Al 1.33 2.38 0.36; Al 1.34 -2.40 0.34; Al -1.36 -2.43 0.29; Al -1.37 2.43 0.26; Ta -2.82 -0.01 0.08; Ta 2.83 -0.01 0.04; Al 2.81 1.63 -2.11; Al -2.85 1.64 -2.11; Al 0.00 -3.28 -2.13"}}, "clean_surface": {"work_function_eV": {"r²SCAN+rVV10": 4.21, "PBEsol": 4.18, "RPBE": 4.0}, "top_layer's_d_band_centre_from_the_Fermi_level_eV": {"r²SCAN+rVV10": {"Ta": 0.43}}}, "free_atom": {"moment_muB": {"r²SCAN+rVV10": 6.0, "PBEsol": 6.0, "RPBE": 6.0}, "note": "Each is that method's lowest state, while the real atom has 4 unpaired electrons (by ASE's table)."}, "notes_on_the_results": {"doubts": ["The search met a structure in which the atom has gone beneath the surface, or displaced or reacted with its atoms, and which is 2.75 eV lower in r²SCAN+rVV10. So any barriers are those of a metastable adatom, and the barrier to that structure, which wasn't calculated, may be lower."]}, "run_times": ["r²SCAN+rVV10 relaxation of a bulk metal in the DFT code (1 atoms): 7 s on 8 vCPUs (AMD EPYC).", "r²SCAN+rVV10 relaxation of a clean slab (64 atoms): 125 s on 16 vCPUs (AMD EPYC).", "search for sites and paths on the learned potential PET-MAD-S v1.6.0 (65 atoms): 378 s on 8 vCPUs (AMD EPYC).", "r²SCAN+rVV10 single points that steer the search in the DFT code, 7 runs (65 atoms): 75 to 151 s each on 16 vCPUs (AMD EPYC 9755, Intel Xeon 6975P-C).", "search for sites and paths on the learned potential PET-OMAD-S v1.0.0, corrected to the DFT points so far, 3 runs (65 atoms): 146 to 436 s each on 8 vCPUs (AMD EPYC).", "r²SCAN+rVV10 points that settle a minimum, and its search for lower states, in the DFT code, 3 runs (65 atoms): 229 to 307 s each on 16 vCPUs (AMD EPYC).", "r²SCAN+rVV10 points that settle a saddle, and its search for lower states, in the DFT code, 2 runs (65 atoms): 282 to 387 s each on 16 vCPUs (AMD EPYC).", "r²SCAN+rVV10 single point of a clean slab, with the search for lower states, in the DFT code (64 atoms): 303 s on 16 vCPUs (Intel Xeon 6975P-C).", "r²SCAN+rVV10 states of a free atom in the DFT code (1 atoms): 31 s on 8 vCPUs (AMD EPYC).", "r²SCAN+rVV10 single points for the adatom's vibrations in the DFT code, 2 runs (65 atoms): 127 to 270 s each on 16 vCPUs (AMD EPYC 9755, Intel Xeon 6975P-C).", "PBEsol relaxation of a bulk metal in the DFT code (1 atoms): 5 s on 8 vCPUs (AMD EPYC).", "PBEsol relaxation of a clean slab, 2 runs (64 atoms): 27 to 168 s each on 16 vCPUs (AMD EPYC, Intel Xeon).", "PBEsol single point of a clean slab, with the search for lower states, in the DFT code (64 atoms): 78 s on 16 vCPUs (AMD EPYC).", "PBEsol states of a free atom in the DFT code (1 atoms): 13 s on 8 vCPUs (AMD EPYC).", "PBEsol points that settle a minimum, and its search for lower states, in the DFT code (65 atoms): 206 s on 16 vCPUs (Intel Xeon).", "PBEsol points that settle a saddle, and its search for lower states, in the DFT code, 2 runs (65 atoms): 177 to 263 s each on 16 vCPUs (AMD EPYC, Intel Xeon).", "RPBE relaxation of a bulk metal in the DFT code (1 atoms): 6 s on 8 vCPUs (AMD EPYC).", "RPBE relaxation of a clean slab, 2 runs (64 atoms): 23 to 104 s each on 16 vCPUs (AMD EPYC, Intel Xeon).", "RPBE single point of a clean slab, with the search for lower states, in the DFT code (64 atoms): 120 s on 16 vCPUs (AMD EPYC).", "RPBE states of a free atom in the DFT code (1 atoms): 13 s on 8 vCPUs (AMD EPYC).", "RPBE points that settle a minimum, and its search for lower states, in the DFT code (65 atoms): 409 s on 16 vCPUs (Intel Xeon).", "RPBE points that settle a saddle, and its search for lower states, in the DFT code, 2 runs (65 atoms): 214 to 220 s each on 16 vCPUs (AMD EPYC, Intel Xeon)."]}